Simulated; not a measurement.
{"formula": "Ho3Cu4Sn4", "space_group": "Immm", "property": "orbital make-up of the electronic states", "method": {"name": "r²SCAN, with Löwdin's projections of the states", "program": "our DFT code", "known_error": "In our tests on 61 crystals, our DFT code and VASP agreed within 0.05 eV on a centre and 1 point on a share nine times in ten, but another choice of orbitals often changes a share by 10 to 60% of itself, and typically moves a centre by 0.1 eV, or by 0.3 for an early metal's d and 0.7 for a metal's p."}, "notes": ["Our DFT code projects the states on free atoms' orbitals, made orthogonal by Löwdin's method, and our own script averages over energy, so counts and shares are approximate.", "A shell's centre is the mean energy of the middle 80% of its filled states, over all its element's atoms, and its marks are the means around their 10% and 90% points. Its count includes its share of the bonds, so a formally empty shell has one too.", "Energies are from the Fermi level, and states are counted down to −12 eV, or −17 for Ho 5d, Sn 5s and Sn 5p. A shell may have gaps between its marks, so its centre is a mean and needn't be a level. Weight in a distant band can pull a mark far out, and the centre too.", "Densities of states are of both spins, and are converged to about 5%, except beside narrow peaks and in dips. Those at the Fermi level are averaged over about 0.1 eV, so beside a steep edge they take in its tail.", "The rest of the states lies in shells that aren't named, such as most elements' outer s, or in no orbital, as between the atoms. Most metals' empty p shells aren't projected on, so their neighbours' counts and shares take in part of that weight.", "The d shell of Ho is wide enough to take in part of the neighbours' states, so its weight in the filled states and at the Fermi level can be too high.", "These states are calculated without spin–orbit coupling, which would split Sn 5p.", "The remaining notes are on the crystal's structure and ground state.", "Ho is calculated as trivalent, with its 4f electrons held in the core, so their moment and levels are left out. Its PAW file is pslibrary's, regenerated with an added f projector that was set by agreement with VASP.", "r²SCAN puts grey tin, the reference for Sn, about 0.1 eV per atom too far below white tin, the metal (against the real difference in Mehl et al., arXiv:2010.07168). So a metal's formation energy can be about 0.1 eV too high for each Sn atom, as our fit to measured intermetallics also finds, with a wide scatter. That changes its energy above the hull only where elemental Sn is a competing phase.", "The ground state's values with spin–orbit coupling are our DFT code's without it, plus the changes that VASP finds in r²SCAN, since our DFT code can't add it with our PAW files that hold 4f electrons in the core."], "structure": {"cell": {"a": 4.425, "b": 6.903, "c": 14.577}, "sites": [["Ho", "2a", 0, 0, 0], ["Ho", "4j", 0.5, 0, 0.3684], ["Cu", "8l", 0, 0.3125, 0.3291], ["Sn", "4h", 0, 0.2029, 0.5], ["Sn", "4i", 0, 0, 0.2163]], "relaxed_in": "r²SCAN", "starting_structure": "a calculated one from the Materials Project"}, "values": {"filled_shells": {"Ho 5d": {"electrons_per_atom": 2.3, "centre_eV": -2.45, "lower_mark_eV": -7.0, "upper_mark_eV": -0.5}, "Cu 3d": {"electrons_per_atom": 9.7, "centre_eV": -3.22, "lower_mark_eV": -4.0, "upper_mark_eV": -2.3}, "Sn 5s": {"electrons_per_atom": 1.4, "centre_eV": -7.97, "lower_mark_eV": -9.5, "upper_mark_eV": -3.6}, "Sn 5p": {"electrons_per_atom": 3.2, "centre_eV": -2.83, "lower_mark_eV": -5.5, "upper_mark_eV": -0.8}}, "states_at_the_fermi_level_per_eV_per_atom": 0.19, "mean_states_per_eV_per_atom_in_ranges_from_the_fermi_level": {"−1.5 to 0 eV": 0.53, "−0.3 to 0 eV": 0.25, "0 to 0.3 eV": 0.16, "0 to 1.5 eV": 0.27}, "shares_at_the_fermi_level_percent": {"Ho 5d": 48, "Sn 5p": 30, "Cu 3d": 12, "Sn 5s": 2, "the rest": 8}, "states_at_the_fermi_level_per_eV_per_atom_of_its_element": {"Ho 5d": 0.34, "Cu 3d": 0.062, "Sn 5s": 0.011, "Sn 5p": 0.16}}, "ground_state": {"method": "r²SCAN", "program": "our DFT code", "energy_above_hull_meV_per_atom": 10, "magnetic_order_without_4f_moments": "none"}, "notes_on_the_results": {"notes": ["Within 1.5 eV of the Fermi level the density of states, per eV and atom and averaged over about 0.1 eV, is highest (0.87) at −1.35 eV. Within 1.5 eV of the Fermi level it is lowest (0.15) at +0.15 eV."]}, "run_times": {"this_property": ["Our DFT code, r²SCAN single point with density of states (11 atoms, 9×9×9 k-mesh, 16×16×16 k-mesh for the density of states): 89 s on 16 vCPUs (AMD EPYC)."]}}